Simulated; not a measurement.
{"formula": "MgZnV2O6", "space_group": "Cm", "property": "orbital make-up of the electronic states", "method": {"name": "r²SCAN+U (U = 1 eV on V), with Löwdin's projections of the states", "program": "our DFT code", "known_error": "In our tests on eleven compounds of Cr to Ni, VASP's U, which acts on other orbitals than our DFT code's, gave the d states 1 to 9 points more of the valence edge, in one made the lowest empty state another band's, and moved the d states' centre up by up to 0.4 eV and the anion's p down by up to 0.6 in the five where those were compared, while another choice of orbitals often changes a share by 10 to 60% of itself."}, "notes": ["Our DFT code projects the states on free atoms' orbitals, made orthogonal by Löwdin's method, and our own script averages over energy, so counts and shares are approximate.", "A shell's centre is the mean energy of the middle 80% of its filled states, over all its element's atoms, and its marks are the means around their 10% and 90% points. Its count includes its share of the bonds, so a formally empty shell has one too.", "What a shell has below the lowest energy that is counted, as in the 2s bands of N, O and F, is left out, so its count can be short.", "In our tests against measurement (in arXiv:1505.05245 and arXiv:2007.11150), r²SCAN put the d states of Zn and Cd 1.6 to 3.2 eV too high.", "Energies are from the valence-band top, and states are counted down to −12 eV, or −17 for Zn 3d. A shell may have gaps between its marks, so its centre is a mean and needn't be a level. Weight in a distant band can pull a mark far out, and the centre too.", "The U lowers the filled states of the shell that it acts on and raises the empty ones, so these figures depend on its size.", "The shares of the highest filled and the lowest empty state are means over any states that are degenerate with them. Those within 0.3 eV can differ, since a flatter band nearby can outweigh that state.", "The rest of the states lies in shells that aren't named, such as most elements' outer s, or in no orbital, as between the atoms. Most metals' empty p shells aren't projected on, so their neighbours' counts and shares take in part of that weight.", "The remaining notes are on the crystal's structure and ground state.", "r²SCAN+U can choose the wrong magnetic order, or give one to a crystal that really has none.", "A U can give moments to a compound with one d electron that really has none, as it does the metal SrVO₃, and VO₂, whose ions really pair."], "caution": "The crystal's structure or ground state is in some doubt; see the notes after the results.", "values": {"filled_shells": {"Zn 3d": {"electrons_per_atom": 9.9, "centre_eV": -5.81, "lower_mark_eV": -6.8, "upper_mark_eV": -3.5}, "V 3d": {"electrons_per_atom": 3.0, "centre_eV": -3.78, "lower_mark_eV": -6.3, "upper_mark_eV": -0.3}, "O 2p": {"electrons_per_atom": 5.1, "centre_eV": -4.19, "lower_mark_eV": -6.4, "upper_mark_eV": -2.4}}, "shares_within_0.3_eV_of_the_valence_band_top_percent": {"V 3d": 75, "O 2p": 20, "the rest": 4}, "shares_within_0.3_eV_of_the_conduction_band_bottom_percent": {"V 3d": 76, "O 2p": 19, "the rest": 5}, "shares_of_the_highest_filled_state_percent": {"V 3d": 71, "O 2p": 24, "Zn 3d": 1, "the rest": 4}, "shares_of_the_lowest_empty_state_percent": {"V 3d": 77, "O 2p": 18, "the rest": 5}, "other_spins_edge_below_the_valence_band_top_eV": 1.57, "other_spins_edge_above_the_conduction_band_bottom_eV": 0.72, "top_and_bottom_have_opposite_spins": false}, "structure": {"cell": {"a": 10.297, "b": 3.754, "c": 6.925, "beta": 78.47}, "sites": [["Mg", "2a", 0, 0, 0], ["Zn", "2a", 0.2764, 0, 0.2354], ["V", "2a", 0.347, 0, 0.7743], ["V", "2a", 0.9417, 0, 0.4388], ["O", "2a", 0.0836, 0, 0.2645], ["O", "2a", 0.1847, 0, 0.8449], ["O", "2a", 0.4297, 0, 0.9944], ["O", "2a", 0.4027, 0, 0.4931], ["O", "2a", 0.8164, 0, 0.2846], ["O", "2a", 0.9097, 0, 0.7279]], "relaxed_in": "r²SCAN+U (U = 1 eV on V)", "starting_structure": "a calculated one from the Materials Project"}, "ground_state": {"method": "r²SCAN+U", "program": "our DFT code", "energy_above_hull_meV_per_atom": 59, "magnetic_order": "ferromagnetic", "kind_of_order_is_decided_in_this_method": false}, "notes_on_the_results": {"notes": ["The remaining notes are on the crystal's structure and ground state.", "The crystal's relaxation moved far from the starting structure.", "Learned potentials relaxed some other structures of this formula and put them higher, and DFT didn't calculate them, so one may still be lower.", "The magnetic order is undecided, since the lowest states are too close to rank with confidence.", "The electrons with a U may settle in several states, and this is the lowest that a search found in this cell."]}, "run_times": {"this_property": ["Our DFT code, r²SCAN+U single point with density of states (10 atoms, 196 k-points, 2,048-point k-mesh for the density of states, spin-polarised): 2.4 min on 16 vCPUs (Intel Xeon)."]}}